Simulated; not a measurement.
{"formula": "Zn2MoO4(TeO3)", "space_group": "P2_1", "property": "surface energy and band edges", "of": {"face": "(0 0 1)", "terminations": ["ZnO, with O at 0.58 Å beneath it as cut", "Te, with O at 0.08 Å beneath it as cut"]}, "method": {"name": "r²SCAN on a slab, with HSE06 for the band edges that are marked so", "program": "dft", "known_error": "In our tests on ten faces, ionisation energies were on average 0.4 eV off in HSE06 and 0.8 in r²SCAN, and up to 1.1 and 1.7 too low (MgO), and seven faces' affinities 0.3 and 0.4 eV off on average, and up to 0.9 and 1.2; the surface energy is untested."}, "notes": ["The band edges are the crystal's own, and leave out the face's states in the gap, which either side may hold.", "The cut breaks 9.2 Zn–O (1.97 to 2.18 Å) bonds per nm², for the two new faces together.", "The slab's two sides differ, so its energy and stress are their means, and any pair of numbers is in the order of the terminations.", "The slab is bare and stoichiometric. A learned potential (PET-OMat) chose its cut and starting positions, from which r²SCAN relaxed it, with its middle held. A reconstruction may have been missed.", "The values leave out spin–orbit coupling.", "The remaining notes are on the crystal's structure and ground state.", "In a wide-gap oxide of Ti, V, Nb, Ta, Mo or W, the gap in r²SCAN is typically 0 to 15% below the measured edge of absorption, by our tests."], "values": {"mean_surface_energy_J_per_m2": 0.6, "ionisation_energy_eV": [7.5, 7.02], "electron_affinity_eV": [3.68, 3.2], "ionisation_energy_hse06_eV": [8.14, 7.68], "electron_affinity_hse06_eV": [3.34, 2.88], "filled_surface_states_above_valence_top_eV": 0.29, "empty_surface_states_below_conduction_bottom_eV": 0.31, "mean_tensile_surface_stress_averaged_over_directions_N_per_m": -0.7, "outer_atoms_move_out_from_slab_middle_A": [{"Zn": -0.84, "O": -0.12}, {"Te": -0.02}]}, "structure": {"cell": {"a": 5.163, "b": 8.43, "c": 7.267, "beta": 99.53}, "sites": [["Zn", "2a", 0.0233, 0, 0.2616], ["Zn", "2a", 0.4476, 0.176, 0.9859], ["Mo", "2a", 0.4227, 0.67, 0.4832], ["Te", "2a", 0.0141, 0.8886, 0.8574], ["O", "2a", 0.1882, 0.346, 0.954], ["O", "2a", 0.2057, 0.6972, 0.8689], ["O", "2a", 0.2212, 0.5204, 0.5522], ["O", "2a", 0.2454, 0.8484, 0.4473], ["O", "2a", 0.2522, 0.9891, 0.0487], ["O", "2a", 0.2872, 0.1935, 0.3453], ["O", "2a", 0.4966, 0.1096, 0.7337]], "relaxed_in": "r²SCAN", "starting_structure": "a measured one from the Crystallography Open Database", "slab": {"atoms": 66, "thickness_A": 21.5, "surface_cell": {"a": 5.16, "b": 8.43, "gamma": 90.0}}}, "ground_state": {"method": "r²SCAN", "program": "dft", "energy_above_hull_meV_per_atom": 0, "magnetic_order": "none"}, "run_times": {"this_property": ["The learned potential PET-OMat, first guess at the structure, which DFT may not use (22 atoms): 16 s on 4 vCPUs (AMD EPYC).", "The learned potential PET-OMat, screening and relaxations of candidate slabs, 4 runs (at most 128 atoms): from 2.4 min (1 face) to 10 min (13 faces) on 16 vCPUs, summing to 21 min.", "r²SCAN relaxation in a fixed cell, 6 runs (cell with vacuum): from 30 s (44 atoms, 8 k-points, 7 steps) to 1.7 min (110 atoms, 4 k-points, 9 steps) on 16 vCPUs (AMD EPYC), summing to 5.7 min.", "r²SCAN single point, 17 runs: from 10 s (44 atoms, 18 k-points) to 11 min (132 atoms, 48 k-points, cell with vacuum) on 16 vCPUs (AMD EPYC), summing to 26 min.", "r²SCAN single point, 3 runs (22 atoms): from 25 s (63 k-points) to 27 s (40 k-points) on 4 vCPUs (AMD EPYC), summing to 77 s.", "r²SCAN single point with band energies, 3 runs (cell with vacuum): from 74 s (66 atoms, 12 k-points, bands at 29 k-points) to 2.2 min (110 atoms, 9 k-points, bands at 14 k-points) on 16 vCPUs (AMD EPYC), summing to 5.5 min.", "r²SCAN single point with band energies, 2 runs (22 atoms, bands at 1 k-point): 15 s (20 k-points) and 16 s (24 k-points) on 4 vCPUs (AMD EPYC).", "HSE06 single point with band energies (22 atoms, 20 k-points, bands at 1 k-point): 61 s on 16 vCPUs (Intel Xeon).", "HSE06 single point, 3 runs (cell with vacuum): from 70 s (44 atoms, 6 k-points) to 1.9 min (66 atoms, 4 k-points) on 16 vCPUs (AMD EPYC), summing to 4.7 min.", "Together these used 17 vCPU-hours.", "These runs were for 5 cuts of its faces together."]}}